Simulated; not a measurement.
{"formula": "Ca2Cu4AuGe3", "space_group": "P-4m2", "property": "relaxed structure and formation energy", "method": {"name": "r²SCAN", "program": "dft", "known_error": "On alloys and other crystals with few anions or none in our tests, it missed measured formation enthalpies by 0.05 eV per atom and volumes by 1.5% on average. Its competing phases and elements may have used any of our builds. Put on one zero, their energies agreed within 0.13 meV per atom in nine of ten, but about one magnetic run in fifty ended in another state."}, "notes": ["A learned potential took the relaxation's first steps, and DFT finished it. No distortion of lower symmetry was looked for, except any that an order of spins or orbitals brings, so the crystal may be unstable against one.", "The values with spin–orbit coupling rest on a further run, with no atom moved. All the others leave it out.", "The hull is built from a list of measured and predicted phases of these elements, in the same method. Most of those were relaxed by a learned potential and then loosely by DFT, which in a few left the potential's cell as it was.", "In our tests the cohesive energies of 22 transition metals missed by 0.4 eV per atom on average, and a compound carries its elements' errors in proportion.", "The states at the Fermi level are averaged over about 0.1 eV.", "A label such as Cu1 counts that element's sites, in the structure's order.", "The formation energy is relative to fcc Ca, fcc Cu, fcc Au and diamond Ge.", "Our list of phases has no other structure of this formula, so none was compared."], "structure": {"cell": {"a": 4.159, "c": 10.167}, "sites": [["Ca", "2g", 0, 0.5, 0.2432], ["Cu", "1a", 0, 0, 0], ["Cu", "1b", 0.5, 0.5, 0], ["Cu", "2g", 0, 0.5, 0.6411], ["Au", "1c", 0.5, 0.5, 0.5], ["Ge", "1d", 0, 0, 0.5], ["Ge", "2g", 0, 0.5, 0.8726]], "relaxed_in": "r²SCAN", "before_relaxation": {"source": "a calculated one from the Alexandria database", "space_group": "P-4m2", "cell": {"a": 4.23, "c": 10.174}, "sites": [["Ca", "2g", 0, 0.5, 0.2442], ["Cu", "1a", 0, 0, 0], ["Cu", "1b", 0.5, 0.5, 0], ["Cu", "2g", 0, 0.5, 0.6416], ["Au", "1c", 0.5, 0.5, 0.5], ["Ge", "1d", 0, 0, 0.5], ["Ge", "2g", 0, 0.5, 0.8743]]}}, "values": {"formation_energy_eV_per_atom": -0.365, "energy_above_hull_meV_per_atom": 78, "cohesive_energy_eV_per_atom": 3.85, "band_gap_eV": 0.0, "states_at_fermi_level_per_eV_per_atom": 0.36, "unenhanced_sommerfeld_coefficient_mJ_per_K2_per_mol_of_atoms": 0.84, "density_g_per_cm3": 7.07, "volume_Å3_per_atom": 17.59, "magnetic_order": "none", "formation_energy_with_spin_orbit_eV_per_atom": -0.367, "band_gap_with_spin_orbit_eV": 0.0, "states_at_fermi_level_with_spin_orbit_per_eV_per_atom": 0.36, "dimensions_of_bonding": 3, "is_polar": false, "nearest_neighbours_Å": {"Cu–Ge": 2.35, "Cu–Au": 2.53, "Ca–Cu": 3.17}, "neighbours": {"Ca": "8 Cu (4 at 3.17 and 4 at 3.23 Å), 6 Ge (4 at 3.17 and 2 at 3.34 Å) and 2 Au at 3.34 Å [1 more Ge at 3.77 Å]", "Cu1 and Cu2": "4 Ge at 2.45 Å, 4 Cu at 2.94 Å and 4 Ca at 3.23 Å", "Cu3": "3 Ge (1 at 2.35 and 2 at 2.53 Å), 2 Au at 2.53 Å and 4 Ca at 3.17 Å", "Au": "4 Cu at 2.53 Å, 4 Ge at 2.94 Å and 4 Ca at 3.34 Å [distorted cuboctahedron]", "Ge1": "4 Cu at 2.53 Å, 4 Au at 2.94 Å and 4 Ca at 3.34 Å [distorted cuboctahedron]", "Ge2": "5 Cu (1 at 2.35 and 4 at 2.45 Å) and 4 Ca at 3.17 Å [1 more Ca at 3.77 Å]"}, "shortest_distances_of_other_pairs_Å": {"Ge–Ge": 3.92}, "lowest_mixture_of_other_formulas": [{"formula": "CaCu2Ge2", "space_group": "I4/mmm", "share_of_atoms": 0.5, "formation_energy_eV_per_atom": -0.414, "structure_is_from": "the Materials Project"}, {"formula": "CaAuGe", "space_group": "Pnma", "share_of_atoms": 0.3, "formation_energy_eV_per_atom": -0.788, "structure_is_from": "the Materials Project"}, {"formula": "Cu", "share_of_atoms": 0.2}], "energy_above_that_mixture_meV_per_atom": 78}, "notes_on_the_results": {"notes": ["No lower state came from starting with parallel spins."]}, "run_times": {"relaxation_and_ground_state": ["The learned potential PET-MAD, first guess at the structure, which DFT may not use (10 atoms): 19 s on 4 vCPUs (AMD EPYC).", "r²SCAN single point, 5 runs (10 atoms): from 16 s (196 k-points, light settings) to 35 s (486 k-points) on 4 vCPUs (Intel Xeon), summing to 2.1 min.", "r²SCAN relaxation (10 atoms, 256 k-points, 5 steps): 8 s on 16 vCPUs (AMD EPYC).", "r²SCAN single point with band energies (10 atoms, 256 k-points, bands at 126 k-points): 52 s on 16 vCPUs (Intel Xeon).", "r²SCAN single point with density of states (10 atoms, 147 k-points, 1,176-point k-mesh for the density of states): 53 s on 4 vCPUs (Intel Xeon).", "r²SCAN+SOC single point with density of states (10 atoms, 147 k-points, 1,176-point k-mesh for the density of states): 25 s on 16 vCPUs (AMD EPYC).", "Together these used 36 vCPU-minutes."]}}